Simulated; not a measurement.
{"subject": "A step of wet etching: the Si–N bond of Si(NH₂)₃–N(SiH₃)₂, attacked in water by water, helped by NH₄⁺, with 3 further water molecules", "context": "The cluster is a free molecule that stands for one site of silicon nitride, with no lattice to hold it. The etchant is met in ammonium salts. Clusters and etchants are crossed systematically, so this needn't be a workable etch, and one step's rate isn't a film's etch rate.", "cluster_smiles": "N[Si:1](N)(N)[N:2]([SiH3])[SiH3]", "etchant_smiles": "[OH2:3].[NH4+]", "numbered_atoms": "1 is the centre, 2 leaves it, and 3 or an atom like it attacks. Protons on N, O, S and halogens are free to move, so the names are of the starting forms.", "total_charge": 1, "method": {"search": "A learned potential (OrbMol-v2), with a correction for the solvent that we fitted to DFT, searched at random for the complexes, intermediates and saddles, with protons passing directly or by way of the other molecules. It kept only paths on which the named etchant breaks the named bond, though a water may bind the centre too, and which leave the cluster's other bonds whole. So an attack by another of the molecules, on another bond or on a capping group may be faster. Most of that search ran on a quicker network that we taught to copy the potential, which then refined the lowest. All structures are closed shells, so no path by way of radicals, or of the solid's own electrons and holes, was searched.", "structures_and_vibrations": "B3LYP-D4 in PySCF, in a C-PCM continuum of water with SMD's radii (but at least 2 Å for metals), then converged the lowest candidates, followed each saddle downhill to both its ends by relaxations in short steps, and gave the vibrations, by differences of its forces. Its basis is def2-SVP on H to F, and def2-TZVP on heavier atoms without the main groups' f functions, with diffuse functions on N, chalcogens and halogens. Every structure, vibration and energy here is from DFT or beyond. ", "energies": "Final energies are single points by PySCF, in the def2-TZVPD basis with density fitting, in SMD's continuum of water at 25 °C, with SMD18's radii for Br and I and at least 2 Å for each metal. Elements past Kr have def2's scalar-relativistic core potentials, and there is no other relativity, no spin–orbit coupling and no counterpoise correction. The second continuum is C-PCM, with 1.2 times the van der Waals radii (1.32 Å for H, and at least 2.4 Å for metals) and no surface tensions. The values in a vacuum are on the same structures. There most ions with two or more negative charges don't bind their last electrons, which only the basis holds in. CCSD(T) is a composite estimate of its basis limit in a vacuum, with ωB97M-V's solvation energy added: Hartree–Fock in quadruple zeta, MP2's correlation extrapolated from triple and quadruple zeta (both by PySCF), and Psi4's DLPNO-CCSD(T) less its local MP2 in triple zeta, with its normal cut-offs, but for a tight one on pairs and looser ones on triples. The bases are jun-cc-pV(n+d)Z for H, B to F and Al to Cl, cc-pwCVnZ for the d block, and aug-cc-pwCVnZ less its highest diffuse shell for the heavier p block, with core potentials from Cu on. The d block's outer cores and the heavier p block's d shells are correlated, and other cores are frozen. On 14 small reactions of ours, the local approximation was 0.014 eV (0.6% of their mean size) from canonical CCSD(T) on average, and at most 0.04 eV (3%), and bound every complex a little too weakly.", "charges_and_bond_orders": "Charges, Wiberg's bond orders (both in intrinsic atomic orbitals) and frontier levels are ωB97M-V's in SMD. Atoms are numbered by their lines in that point's own structure, and angles are in degrees.", "free_energies": "A free energy adds to each method's energy the zero-point and thermal terms of a rigid rotor and harmonic oscillator, with Grimme's free-rotor entropy for soft modes, at 1 mol/L. Each state is the lowest arrangement that was found for it, with no symmetry number or entropy of conformers, so values are for one bond. Changes of conformer and of hydrogen bonds, the moves of protons away from an intermediate's centre or within the reactants' and products' complexes, and a metal's uptake of water are all taken to be fast.", "barriers_and_rates": "The barrier is the largest rise in free energy along the path, from the separate reactants, their complex, or any intermediate that is reached before that rise's top. B3LYP-D4, with estimated thermal terms, judges which minima off the path are so reached. But where such a minimum seemed deep enough to raise the barrier, and its way in lay within about 30 kJ/mol of that top, ωB97M-V at 25 °C settles it for all methods. Every method's barrier is along the path that is lowest by ωB97M-V, which needn't be its own lowest. Rates are Eyring's, with no tunnelling or recrossing. The continuum is that of pure water at 25 °C at every temperature, which is a rough stand-in for a hot or concentrated bath, and its own entropy is counted in the energy. Bringing molecules together costs a gas's entropy here, so a barrier from the separate reactants probably grows too fast with temperature, by roughly 15 kJ/mol in 100 K, and these rates give no reliable activation energy."}, "known_errors": "These calculations missed their check against measurements, in every method. On 31 measured rates of molecules in water, ωB97M-V's barriers are 13 kJ/mol (17%) off on average, which is over a hundredfold in rate. It orders 49 of 53 clearly different pairs of molecules' rates rightly, but its differences are about as far off as the measured ones are large. Against 19 etch rates of Si, Ge and their compounds, each taken as one site's barrier, it's 27 kJ/mol (30%) off, and orders only 16 of 21 clear pairs rightly, so it doesn't predict selectivities. Its 22 activation energies are 30 kJ/mol (51%) too low on average. No molecule tested an oxidation, fluoride's attack on Si, or any bond of Si or Ge but Si–O, and nothing tested HfO₂, ZrO₂, a low-k film or any III–V compound but AlN. For Si–N bonds, ωB97M-V's barriers are 38 kJ/mol (40%) too low on average against six etch rates of silicon nitride, and they wrongly make it faster than silica in dilute HF. Water's own path also runs in such a bath, so a barrier above water's doesn't mean that this etchant slows the step. In our own tests, three new searches in place of the one, with an earlier and less thorough way of following them up, moved 102 barriers by 4 kJ/mol (6%) on average, 13 of them by over 10, and by at most 26. Converging and vibrating the structures again in a triple-zeta basis on every atom moved 21 smaller cases' barriers by 1.2 kJ/mol (1.4%) on average, and by at most 4. The forces leave out the grid's response. Adding it, on a finer grid, moved 34 structures' free energies by 0.3 kJ/mol on average (0.4% of a typical barrier), and by at most 3.", "separate_reactants": {"about": "The zero of every level is the cluster alone at 1 mol/L, and the etchant together with its waters at 1 mol/L, each in the continuum. The etchant's waters are arranged as in a further search, for forms with fewer hydrogen bonds, whose softer vibrations lower the free energy. ", "cluster": {"centre": "Si2", "centre's_charge": 1.73, "centre's_neighbours": [{"atoms": "Si2–N5", "group": "N(Si)(Si), which leaves", "length_ang": 1.753, "bond_order": 0.69, "charge": -1.33, "hydrogen_bonds_accepted": 0}, {"atoms": "Si2–N1", "group": "NH₂", "length_ang": 1.714, "bond_order": 0.82, "charge": -1.05, "hydrogen_bonds_accepted": 0, "angle_from_the_leaving_atom": 118}, {"atoms": "Si2–N3", "group": "NH₂", "length_ang": 1.719, "bond_order": 0.8, "charge": -1.04, "hydrogen_bonds_accepted": 0, "angle_from_the_leaving_atom": 104}, {"atoms": "Si2–N4", "group": "NH₂", "length_ang": 1.718, "bond_order": 0.8, "charge": -1.04, "hydrogen_bonds_accepted": 0, "angle_from_the_leaving_atom": 104}], "highest_filled_eV": -9.353, "lowest_empty_eV": 0.843}, "etchant_with_its_waters": {"molecules": "NH₄⁺ + 4 H₂O", "highest_filled_eV": -11.827, "imaginary_modes_counted_as_real_per_cm": ["42i", "26i", "24i"]}}, "mechanism": "associative: the centre takes a new group, and the bond breaks afterwards", "lowest_path_found": [{"point": "the reactants' complex", "molecules": "Si₃H₁₂N₄ + NH₄⁺ + 4 H₂O", "free_energy_at_25_C_kJ_per_mol": {"ωB97M-V": 27.9, "PBE0-D3(BJ)": 11.1, "r²SCAN-D4": 11.3, "LC-ωPBE-D3(BJ)": 25.5, "ωB97M-V in C-PCM": 30.7}, "energy_without_thermal_terms_by_ωB97M-V_kJ_per_mol": -63.6, "centre": "Si2", "centre's_charge": 1.75, "centre's_neighbours": [{"atoms": "Si2–N5", "group": "N(Si)(Si), which leaves", "length_ang": 1.739, "bond_order": 0.73, "charge": -1.33, "hydrogen_bonds_accepted": 0}, {"atoms": "Si2–N1", "group": "NH₂", "length_ang": 1.724, "bond_order": 0.8, "charge": -1.01, "hydrogen_bonds_accepted": 1, "angle_from_the_leaving_atom": 107}, {"atoms": "Si2–N3", "group": "NH₂", "length_ang": 1.735, "bond_order": 0.77, "charge": -1.0, "hydrogen_bonds_accepted": 1, "angle_from_the_leaving_atom": 114}, {"atoms": "Si2–N4", "group": "NH₂", "length_ang": 1.73, "bond_order": 0.78, "charge": -1.02, "hydrogen_bonds_accepted": 1, "angle_from_the_leaving_atom": 112}]}, {"point": "saddle 1", "what": "Between the two ends of its descents, Si2–O8 forms and H30 moves from O8 to N9.", "unstable_mode_per_cm": "57i", "that_mode_mostly_changes": ["Si2–O8"], "free_energy_at_25_C_kJ_per_mol": {"ωB97M-V": 53.1, "PBE0-D3(BJ)": 45.7, "r²SCAN-D4": 41.6, "LC-ωPBE-D3(BJ)": 51.2, "ωB97M-V in C-PCM": 62.3}, "energy_without_thermal_terms_by_ωB97M-V_kJ_per_mol": -35.9, "centre": "Si2", "centre's_charge": 1.73, "centre's_neighbours": [{"atoms": "Si2–N5", "group": "N(Si)(Si), which leaves", "length_ang": 1.717, "bond_order": 0.77, "charge": -1.32, "hydrogen_bonds_accepted": 0}, {"atoms": "Si2–N1", "group": "NH₃", "length_ang": 1.865, "bond_order": 0.55, "charge": -0.78, "hydrogen_bonds_accepted": 0, "angle_from_the_leaving_atom": 104}, {"atoms": "Si2–N3", "group": "NH₂", "length_ang": 1.721, "bond_order": 0.81, "charge": -0.99, "hydrogen_bonds_accepted": 1, "angle_from_the_leaving_atom": 118}, {"atoms": "Si2–N4", "group": "NH₂", "length_ang": 1.695, "bond_order": 0.86, "charge": -1.02, "hydrogen_bonds_accepted": 0, "angle_from_the_leaving_atom": 112}, {"atoms": "Si2–O8", "group": "OH₂", "length_ang": 2.648, "bond_order": 0.11, "charge": -0.76, "hydrogen_bonds_accepted": 1, "angle_from_the_leaving_atom": 86}]}, {"point": "intermediate 1", "what": "an adduct", "molecules": "Si₃H₁₄N₄O + NH₄⁺ + 3 H₂O", "free_energy_at_25_C_kJ_per_mol": {"ωB97M-V": 7.3, "PBE0-D3(BJ)": -1.8, "r²SCAN-D4": -7.1, "LC-ωPBE-D3(BJ)": 2.2, "ωB97M-V in C-PCM": 12.7}, "energy_without_thermal_terms_by_ωB97M-V_kJ_per_mol": -92.8, "centre": "Si2", "centre's_charge": 1.7, "centre's_neighbours": [{"atoms": "Si2–N5", "group": "N(Si)(Si), which leaves", "length_ang": 1.776, "bond_order": 0.65, "charge": -1.33, "hydrogen_bonds_accepted": 0}, {"atoms": "Si2–N1", "group": "NH₃", "length_ang": 2.086, "bond_order": 0.36, "charge": -0.76, "hydrogen_bonds_accepted": 0, "angle_from_the_leaving_atom": 88}, {"atoms": "Si2–N3", "group": "NH₂", "length_ang": 1.746, "bond_order": 0.76, "charge": -0.99, "hydrogen_bonds_accepted": 1, "angle_from_the_leaving_atom": 117}, {"atoms": "Si2–N4", "group": "NH₂", "length_ang": 1.718, "bond_order": 0.83, "charge": -1.02, "hydrogen_bonds_accepted": 0, "angle_from_the_leaving_atom": 115}, {"atoms": "Si2–O8", "group": "OH", "length_ang": 1.772, "bond_order": 0.55, "charge": -0.86, "hydrogen_bonds_accepted": 2, "angle_from_the_leaving_atom": 98}]}, {"point": "saddle 2", "what": "Between the two ends of its descents, H26 moves from N9 to N4.", "unstable_mode_per_cm": "713i", "that_mode_mostly_changes": ["N4–H26", "N9–H26"], "free_energy_at_25_C_kJ_per_mol": {"ωB97M-V": 15.7, "PBE0-D3(BJ)": -0.1, "r²SCAN-D4": -9.6, "LC-ωPBE-D3(BJ)": 8.5, "ωB97M-V in C-PCM": 19.2}, "energy_without_thermal_terms_by_ωB97M-V_kJ_per_mol": -75.8, "centre": "Si2", "centre's_charge": 1.72, "centre's_neighbours": [{"atoms": "Si2–N5", "group": "N(Si)(Si), which leaves", "length_ang": 1.776, "bond_order": 0.65, "charge": -1.33, "hydrogen_bonds_accepted": 0}, {"atoms": "Si2–N1", "group": "NH₂", "length_ang": 1.742, "bond_order": 0.77, "charge": -0.99, "hydrogen_bonds_accepted": 1, "angle_from_the_leaving_atom": 119}, {"atoms": "Si2–N3", "group": "NH₃", "length_ang": 2.082, "bond_order": 0.36, "charge": -0.76, "hydrogen_bonds_accepted": 0, "angle_from_the_leaving_atom": 88}, {"atoms": "Si2–N4", "group": "NH₂", "length_ang": 1.851, "bond_order": 0.59, "charge": -0.92, "hydrogen_bonds_accepted": 1, "angle_from_the_leaving_atom": 98}, {"atoms": "Si2–O8", "group": "OH", "length_ang": 1.663, "bond_order": 0.74, "charge": -0.92, "hydrogen_bonds_accepted": 0, "angle_from_the_leaving_atom": 114}], "other_changing_bonds": [{"atoms": "N4–H26", "length_ang": 1.416, "bond_order": 0.34}, {"atoms": "N9–H26", "length_ang": 1.211, "bond_order": 0.53}]}, {"point": "intermediate 2", "what": "an adduct", "molecules": "Si₃H₁₅N₄O⁺ + NH₃ + 3 H₂O", "free_energy_at_25_C_kJ_per_mol": {"ωB97M-V": -18.1, "PBE0-D3(BJ)": -27.6, "r²SCAN-D4": -34.6, "LC-ωPBE-D3(BJ)": -24.7, "ωB97M-V in C-PCM": -11.4}, "energy_without_thermal_terms_by_ωB97M-V_kJ_per_mol": -118.3, "centre": "Si2", "centre's_charge": 1.73, "centre's_neighbours": [{"atoms": "Si2–N5", "group": "N(Si)(Si), which leaves", "length_ang": 1.757, "bond_order": 0.67, "charge": -1.34, "hydrogen_bonds_accepted": 0}, {"atoms": "Si2–N1", "group": "NH₃", "length_ang": 2.006, "bond_order": 0.42, "charge": -0.76, "hydrogen_bonds_accepted": 0, "angle_from_the_leaving_atom": 92}, {"atoms": "Si2–N3", "group": "NH₂", "length_ang": 1.724, "bond_order": 0.81, "charge": -1.0, "hydrogen_bonds_accepted": 1, "angle_from_the_leaving_atom": 119}, {"atoms": "Si2–N4", "group": "NH₃", "length_ang": 1.966, "bond_order": 0.45, "charge": -0.75, "hydrogen_bonds_accepted": 0, "angle_from_the_leaving_atom": 93}, {"atoms": "Si2–O8", "group": "OH", "length_ang": 1.648, "bond_order": 0.76, "charge": -0.89, "hydrogen_bonds_accepted": 1, "angle_from_the_leaving_atom": 114}]}, {"point": "saddle 3", "what": "Between the two ends of its descents, Si2–O8 forms.", "unstable_mode_per_cm": "105i", "that_mode_mostly_changes": ["Si2–O8"], "free_energy_at_25_C_kJ_per_mol": {"ωB97M-V": 26.3, "PBE0-D3(BJ)": 26.2, "r²SCAN-D4": 15.7, "LC-ωPBE-D3(BJ)": 25.3, "ωB97M-V in C-PCM": 32.7}, "energy_without_thermal_terms_by_ωB97M-V_kJ_per_mol": -76.0, "centre": "Si2", "centre's_charge": 1.71, "centre's_neighbours": [{"atoms": "Si2–N5", "group": "N(Si)(Si), which leaves", "length_ang": 1.779, "bond_order": 0.65, "charge": -1.33, "hydrogen_bonds_accepted": 0}, {"atoms": "Si2–N1", "group": "NH₃", "length_ang": 1.958, "bond_order": 0.45, "charge": -0.74, "hydrogen_bonds_accepted": 0, "angle_from_the_leaving_atom": 95}, {"atoms": "Si2–N3", "group": "NH₃", "length_ang": 1.961, "bond_order": 0.46, "charge": -0.75, "hydrogen_bonds_accepted": 0, "angle_from_the_leaving_atom": 96}, {"atoms": "Si2–N4", "group": "NH₂", "length_ang": 1.753, "bond_order": 0.76, "charge": -1.0, "hydrogen_bonds_accepted": 0, "angle_from_the_leaving_atom": 101}, {"atoms": "Si2–O8", "group": "OH₂", "length_ang": 2.356, "bond_order": 0.2, "charge": -0.78, "hydrogen_bonds_accepted": 0, "angle_from_the_leaving_atom": 174}, {"atoms": "Si2–O12", "group": "OH", "length_ang": 1.718, "bond_order": 0.62, "charge": -0.86, "hydrogen_bonds_accepted": 1, "angle_from_the_leaving_atom": 96}]}, {"point": "intermediate 3", "what": "an adduct", "molecules": "Si₃H₁₇N₄O₂⁺ + NH₃ + 2 H₂O", "free_energy_at_25_C_kJ_per_mol": {"ωB97M-V": 20.0, "PBE0-D3(BJ)": 15.9, "r²SCAN-D4": 5.5, "LC-ωPBE-D3(BJ)": 15.1, "ωB97M-V in C-PCM": 25.1}, "energy_without_thermal_terms_by_ωB97M-V_kJ_per_mol": -84.1, "centre": "Si2", "centre's_charge": 1.7, "centre's_neighbours": [{"atoms": "Si2–N5", "group": "N(Si)(Si), which leaves", "length_ang": 1.815, "bond_order": 0.61, "charge": -1.32, "hydrogen_bonds_accepted": 0}, {"atoms": "Si2–N1", "group": "NH₃", "length_ang": 1.967, "bond_order": 0.45, "charge": -0.74, "hydrogen_bonds_accepted": 0, "angle_from_the_leaving_atom": 92}, {"atoms": "Si2–N3", "group": "NH₃", "length_ang": 1.97, "bond_order": 0.45, "charge": -0.75, "hydrogen_bonds_accepted": 0, "angle_from_the_leaving_atom": 93}, {"atoms": "Si2–N4", "group": "NH₂", "length_ang": 1.788, "bond_order": 0.69, "charge": -1.01, "hydrogen_bonds_accepted": 0, "angle_from_the_leaving_atom": 94}, {"atoms": "Si2–O8", "group": "OH₂", "length_ang": 1.953, "bond_order": 0.39, "charge": -0.73, "hydrogen_bonds_accepted": 0, "angle_from_the_leaving_atom": 176}, {"atoms": "Si2–O12", "group": "OH", "length_ang": 1.75, "bond_order": 0.57, "charge": -0.86, "hydrogen_bonds_accepted": 1, "angle_from_the_leaving_atom": 92}]}, {"point": "saddle 4", "what": "Between the two ends of its descents, H26 moves from O11 to N4 and H34 moves from O8 to O11.", "unstable_mode_per_cm": "1023i", "that_mode_mostly_changes": ["N4–H26", "O11–H26"], "free_energy_at_25_C_kJ_per_mol": {"ωB97M-V": 34.4, "PBE0-D3(BJ)": 18.4, "r²SCAN-D4": 4.4, "LC-ωPBE-D3(BJ)": 21.3, "ωB97M-V in C-PCM": 37.6}, "energy_without_thermal_terms_by_ωB97M-V_kJ_per_mol": -63.7, "centre": "Si2", "centre's_charge": 1.7, "centre's_neighbours": [{"atoms": "Si2–N5", "group": "N(Si)(Si), which leaves", "length_ang": 1.826, "bond_order": 0.62, "charge": -1.32, "hydrogen_bonds_accepted": 0}, {"atoms": "Si2–N1", "group": "NH₃", "length_ang": 1.956, "bond_order": 0.46, "charge": -0.75, "hydrogen_bonds_accepted": 0, "angle_from_the_leaving_atom": 94}, {"atoms": "Si2–N3", "group": "NH₃", "length_ang": 1.972, "bond_order": 0.45, "charge": -0.75, "hydrogen_bonds_accepted": 0, "angle_from_the_leaving_atom": 93}, {"atoms": "Si2–N4", "group": "NH₂", "length_ang": 1.88, "bond_order": 0.58, "charge": -0.87, "hydrogen_bonds_accepted": 1, "angle_from_the_leaving_atom": 97}, {"atoms": "Si2–O8", "group": "OH₂", "length_ang": 1.876, "bond_order": 0.45, "charge": -0.75, "hydrogen_bonds_accepted": 0, "angle_from_the_leaving_atom": 176}, {"atoms": "Si2–O12", "group": "OH", "length_ang": 1.728, "bond_order": 0.6, "charge": -0.91, "hydrogen_bonds_accepted": 0, "angle_from_the_leaving_atom": 89}], "other_changing_bonds": [{"atoms": "N4–H26", "length_ang": 1.294, "bond_order": 0.43}, {"atoms": "O11–H26", "length_ang": 1.216, "bond_order": 0.43}, {"atoms": "O11–H34", "length_ang": 1.636, "bond_order": 0.14}]}, {"point": "intermediate 4", "what": "an adduct", "molecules": "Si₃H₁₇N₄O₂⁺ + NH₃ + 2 H₂O", "free_energy_at_25_C_kJ_per_mol": {"ωB97M-V": -43.1, "PBE0-D3(BJ)": -45.8, "r²SCAN-D4": -57.3, "LC-ωPBE-D3(BJ)": -48.1, "ωB97M-V in C-PCM": -39.1}, "energy_without_thermal_terms_by_ωB97M-V_kJ_per_mol": -151.9, "centre": "Si2", "centre's_charge": 1.72, "centre's_neighbours": [{"atoms": "Si2–N5", "group": "N(Si)(Si), which leaves", "length_ang": 1.816, "bond_order": 0.61, "charge": -1.32, "hydrogen_bonds_accepted": 0}, {"atoms": "Si2–N1", "group": "NH₃", "length_ang": 1.977, "bond_order": 0.44, "charge": -0.74, "hydrogen_bonds_accepted": 0, "angle_from_the_leaving_atom": 91}, {"atoms": "Si2–N3", "group": "NH₃", "length_ang": 2.029, "bond_order": 0.42, "charge": -0.75, "hydrogen_bonds_accepted": 0, "angle_from_the_leaving_atom": 178}, {"atoms": "Si2–N4", "group": "NH₃", "length_ang": 1.961, "bond_order": 0.46, "charge": -0.74, "hydrogen_bonds_accepted": 0, "angle_from_the_leaving_atom": 92}, {"atoms": "Si2–O8", "group": "OH", "length_ang": 1.736, "bond_order": 0.6, "charge": -0.92, "hydrogen_bonds_accepted": 0, "angle_from_the_leaving_atom": 92}, {"atoms": "Si2–O12", "group": "OH", "length_ang": 1.722, "bond_order": 0.6, "charge": -0.89, "hydrogen_bonds_accepted": 1, "angle_from_the_leaving_atom": 94}], "imaginary_modes_counted_as_real_per_cm": ["39i"]}, {"point": "saddle 5", "what": "Between the two ends of its descents, H30 moves from O10 to N5.", "unstable_mode_per_cm": "302i", "that_mode_mostly_changes": ["O10–H30", "N5–H30"], "free_energy_at_25_C_kJ_per_mol": {"ωB97M-V": 33.1, "PBE0-D3(BJ)": 22.3, "r²SCAN-D4": 8.1, "LC-ωPBE-D3(BJ)": 21.4, "ωB97M-V in C-PCM": 40.6}, "energy_without_thermal_terms_by_ωB97M-V_kJ_per_mol": -76.0, "note": "By ωB97M-V, with the thermal terms, it lies under a neighbouring minimum, and so is no barrier from that side.", "centre": "Si2", "centre's_charge": 1.72, "centre's_neighbours": [{"atoms": "Si2–N5", "group": "NH(Si)(Si), which leaves", "length_ang": 1.937, "bond_order": 0.5, "charge": -1.15, "hydrogen_bonds_accepted": 0}, {"atoms": "Si2–N1", "group": "NH₃", "length_ang": 1.965, "bond_order": 0.47, "charge": -0.76, "hydrogen_bonds_accepted": 0, "angle_from_the_leaving_atom": 92}, {"atoms": "Si2–N3", "group": "NH₃", "length_ang": 1.989, "bond_order": 0.44, "charge": -0.75, "hydrogen_bonds_accepted": 0, "angle_from_the_leaving_atom": 176}, {"atoms": "Si2–N4", "group": "NH₃", "length_ang": 1.971, "bond_order": 0.47, "charge": -0.77, "hydrogen_bonds_accepted": 0, "angle_from_the_leaving_atom": 89}, {"atoms": "Si2–O8", "group": "OH", "length_ang": 1.72, "bond_order": 0.61, "charge": -0.93, "hydrogen_bonds_accepted": 0, "angle_from_the_leaving_atom": 93}, {"atoms": "Si2–O12", "group": "OH", "length_ang": 1.695, "bond_order": 0.65, "charge": -0.94, "hydrogen_bonds_accepted": 0, "angle_from_the_leaving_atom": 91}], "other_changing_bonds": [{"atoms": "N5–H30", "length_ang": 1.165, "bond_order": 0.56}, {"atoms": "O10–H30", "length_ang": 1.398, "bond_order": 0.28}]}, {"point": "intermediate 5", "what": "an adduct", "molecules": "Si₃H₁₈N₄O₂²⁺ + NH₃ + OH⁻ + H₂O", "free_energy_at_25_C_kJ_per_mol": {"ωB97M-V": 35.8, "PBE0-D3(BJ)": 26.4, "r²SCAN-D4": 13.0, "LC-ωPBE-D3(BJ)": 24.7, "ωB97M-V in C-PCM": 43.8}, "energy_without_thermal_terms_by_ωB97M-V_kJ_per_mol": -76.3, "centre": "Si2", "centre's_charge": 1.72, "centre's_neighbours": [{"atoms": "Si2–N5", "group": "NH(Si)(Si), which leaves", "length_ang": 1.957, "bond_order": 0.47, "charge": -1.12, "hydrogen_bonds_accepted": 0}, {"atoms": "Si2–N1", "group": "NH₃", "length_ang": 1.962, "bond_order": 0.48, "charge": -0.76, "hydrogen_bonds_accepted": 0, "angle_from_the_leaving_atom": 91}, {"atoms": "Si2–N3", "group": "NH₃", "length_ang": 1.98, "bond_order": 0.45, "charge": -0.75, "hydrogen_bonds_accepted": 0, "angle_from_the_leaving_atom": 176}, {"atoms": "Si2–N4", "group": "NH₃", "length_ang": 1.96, "bond_order": 0.48, "charge": -0.77, "hydrogen_bonds_accepted": 0, "angle_from_the_leaving_atom": 88}, {"atoms": "Si2–O8", "group": "OH", "length_ang": 1.718, "bond_order": 0.61, "charge": -0.93, "hydrogen_bonds_accepted": 0, "angle_from_the_leaving_atom": 92}, {"atoms": "Si2–O12", "group": "OH", "length_ang": 1.694, "bond_order": 0.65, "charge": -0.94, "hydrogen_bonds_accepted": 0, "angle_from_the_leaving_atom": 91}]}, {"point": "saddle 6", "what": "Between the two ends of its descents, H18 moves from N4 to O10.", "unstable_mode_per_cm": "1006i", "that_mode_mostly_changes": ["O10–H18", "N4–H18"], "free_energy_at_25_C_kJ_per_mol": {"ωB97M-V": 38.1, "PBE0-D3(BJ)": 29.9, "r²SCAN-D4": 15.2, "LC-ωPBE-D3(BJ)": 28.5, "ωB97M-V in C-PCM": 46.5}, "energy_without_thermal_terms_by_ωB97M-V_kJ_per_mol": -67.3, "centre": "Si2", "centre's_charge": 1.72, "centre's_neighbours": [{"atoms": "Si2–N5", "group": "NH(Si)(Si), which leaves", "length_ang": 2.016, "bond_order": 0.42, "charge": -1.09, "hydrogen_bonds_accepted": 0}, {"atoms": "Si2–N1", "group": "NH₃", "length_ang": 1.993, "bond_order": 0.45, "charge": -0.75, "hydrogen_bonds_accepted": 0, "angle_from_the_leaving_atom": 90}, {"atoms": "Si2–N3", "group": "NH₃", "length_ang": 1.983, "bond_order": 0.45, "charge": -0.75, "hydrogen_bonds_accepted": 0, "angle_from_the_leaving_atom": 176}, {"atoms": "Si2–N4", "group": "NH₃", "length_ang": 1.87, "bond_order": 0.58, "charge": -0.87, "hydrogen_bonds_accepted": 0, "angle_from_the_leaving_atom": 88}, {"atoms": "Si2–O8", "group": "OH", "length_ang": 1.704, "bond_order": 0.65, "charge": -0.94, "hydrogen_bonds_accepted": 0, "angle_from_the_leaving_atom": 89}, {"atoms": "Si2–O12", "group": "OH", "length_ang": 1.724, "bond_order": 0.6, "charge": -0.92, "hydrogen_bonds_accepted": 0, "angle_from_the_leaving_atom": 91}], "other_changing_bonds": [{"atoms": "N4–H18", "length_ang": 1.272, "bond_order": 0.46}, {"atoms": "O10–H18", "length_ang": 1.24, "bond_order": 0.41}], "other_imaginary_modes_counted_as_real_per_cm": ["33i"]}, {"point": "intermediate 6", "what": "an adduct", "molecules": "Si₃H₁₇N₄O₂⁺ + NH₃ + 2 H₂O", "free_energy_at_25_C_kJ_per_mol": {"ωB97M-V": 24.5, "PBE0-D3(BJ)": 23.4, "r²SCAN-D4": 12.1, "LC-ωPBE-D3(BJ)": 20.5, "ωB97M-V in C-PCM": 31.9}, "energy_without_thermal_terms_by_ωB97M-V_kJ_per_mol": -85.6, "centre": "Si2", "centre's_charge": 1.72, "centre's_neighbours": [{"atoms": "Si2–N5", "group": "NH(Si)(Si), which leaves", "length_ang": 2.039, "bond_order": 0.39, "charge": -1.08, "hydrogen_bonds_accepted": 0}, {"atoms": "Si2–N1", "group": "NH₃", "length_ang": 2.007, "bond_order": 0.44, "charge": -0.75, "hydrogen_bonds_accepted": 0, "angle_from_the_leaving_atom": 89}, {"atoms": "Si2–N3", "group": "NH₃", "length_ang": 1.989, "bond_order": 0.44, "charge": -0.75, "hydrogen_bonds_accepted": 0, "angle_from_the_leaving_atom": 175}, {"atoms": "Si2–N4", "group": "NH₂", "length_ang": 1.813, "bond_order": 0.66, "charge": -0.99, "hydrogen_bonds_accepted": 1, "angle_from_the_leaving_atom": 91}, {"atoms": "Si2–O8", "group": "OH", "length_ang": 1.719, "bond_order": 0.62, "charge": -0.93, "hydrogen_bonds_accepted": 0, "angle_from_the_leaving_atom": 86}, {"atoms": "Si2–O12", "group": "OH", "length_ang": 1.729, "bond_order": 0.6, "charge": -0.92, "hydrogen_bonds_accepted": 0, "angle_from_the_leaving_atom": 91}]}, {"point": "saddle 7", "what": "Between the two ends of its descents, Si2–N5 breaks.", "unstable_mode_per_cm": "117i", "that_mode_mostly_changes": ["Si2–N5"], "free_energy_at_25_C_kJ_per_mol": {"ωB97M-V": 26.2, "PBE0-D3(BJ)": 27.4, "r²SCAN-D4": 13.2, "LC-ωPBE-D3(BJ)": 26.9, "ωB97M-V in C-PCM": 35.1}, "energy_without_thermal_terms_by_ωB97M-V_kJ_per_mol": -76.8, "centre": "Si2", "centre's_charge": 1.75, "centre's_neighbours": [{"atoms": "Si2–N5", "group": "NH(Si)(Si), which leaves", "length_ang": 2.533, "bond_order": 0.17, "charge": -1.13, "hydrogen_bonds_accepted": 0}, {"atoms": "Si2–N1", "group": "NH₃", "length_ang": 1.99, "bond_order": 0.45, "charge": -0.75, "hydrogen_bonds_accepted": 0, "angle_from_the_leaving_atom": 87}, {"atoms": "Si2–N3", "group": "NH₃", "length_ang": 1.932, "bond_order": 0.47, "charge": -0.76, "hydrogen_bonds_accepted": 0, "angle_from_the_leaving_atom": 175}, {"atoms": "Si2–N4", "group": "NH₂", "length_ang": 1.785, "bond_order": 0.7, "charge": -0.99, "hydrogen_bonds_accepted": 1, "angle_from_the_leaving_atom": 85}, {"atoms": "Si2–O8", "group": "OH", "length_ang": 1.687, "bond_order": 0.69, "charge": -0.93, "hydrogen_bonds_accepted": 0, "angle_from_the_leaving_atom": 82}, {"atoms": "Si2–O12", "group": "OH", "length_ang": 1.707, "bond_order": 0.65, "charge": -0.92, "hydrogen_bonds_accepted": 0, "angle_from_the_leaving_atom": 87}]}, {"point": "the products' complex", "molecules": "SiH₁₀N₃O₂⁺ + Si₂H₇N + NH₃ + 2 H₂O", "free_energy_at_25_C_kJ_per_mol": {"ωB97M-V": -53.2, "PBE0-D3(BJ)": -56.8, "r²SCAN-D4": -71.4, "LC-ωPBE-D3(BJ)": -55.3, "ωB97M-V in C-PCM": -43.6}, "energy_without_thermal_terms_by_ωB97M-V_kJ_per_mol": -148.9, "centre": "Si2", "centre's_charge": 1.78, "centre's_neighbours": [{"atoms": "Si2–N5", "group": "NH(Si)(Si), which leaves", "length_ang": 3.808, "bond_order": 0, "charge": -1.17, "hydrogen_bonds_accepted": 1}, {"atoms": "Si2–N1", "group": "NH₃", "length_ang": 1.964, "bond_order": 0.46, "charge": -0.77, "hydrogen_bonds_accepted": 0}, {"atoms": "Si2–N3", "group": "NH₂", "length_ang": 1.709, "bond_order": 0.84, "charge": -1.04, "hydrogen_bonds_accepted": 0}, {"atoms": "Si2–N4", "group": "NH₃", "length_ang": 1.959, "bond_order": 0.44, "charge": -0.76, "hydrogen_bonds_accepted": 0}, {"atoms": "Si2–O8", "group": "OH", "length_ang": 1.659, "bond_order": 0.71, "charge": -0.91, "hydrogen_bonds_accepted": 2}, {"atoms": "Si2–O12", "group": "OH", "length_ang": 1.674, "bond_order": 0.69, "charge": -0.91, "hydrogen_bonds_accepted": 0}]}], "another_path": {"mechanism": "associative: the centre takes a new group, and the bond breaks afterwards", "points": ["the reactants' complex", "saddle 1", "intermediate 1", {"point": "saddle 8", "what": "Between the two ends of its descents, H27 moves from N9 to N5.", "unstable_mode_per_cm": "1156i", "that_mode_mostly_changes": ["N9–H27", "N5–H27"], "free_energy_at_25_C_kJ_per_mol": {"ωB97M-V": 49.3, "PBE0-D3(BJ)": 34.8, "r²SCAN-D4": 24.9, "LC-ωPBE-D3(BJ)": 41.9, "ωB97M-V in C-PCM": 58.7}, "energy_without_thermal_terms_by_ωB97M-V_kJ_per_mol": -44.0, "centre": "Si2", "centre's_charge": 1.71, "centre's_neighbours": [{"atoms": "Si2–N5", "group": "NH(Si)(Si), which leaves", "length_ang": 1.966, "bond_order": 0.47, "charge": -1.2, "hydrogen_bonds_accepted": 0}, {"atoms": "Si2–N1", "group": "NH₂", "length_ang": 1.756, "bond_order": 0.74, "charge": -0.99, "hydrogen_bonds_accepted": 1, "angle_from_the_leaving_atom": 92}, {"atoms": "Si2–N3", "group": "NH₂", "length_ang": 1.718, "bond_order": 0.83, "charge": -1.02, "hydrogen_bonds_accepted": 0, "angle_from_the_leaving_atom": 92}, {"atoms": "Si2–N4", "group": "NH₃", "length_ang": 2.01, "bond_order": 0.42, "charge": -0.77, "hydrogen_bonds_accepted": 0, "angle_from_the_leaving_atom": 179}, {"atoms": "Si2–O8", "group": "OH", "length_ang": 1.669, "bond_order": 0.69, "charge": -0.93, "hydrogen_bonds_accepted": 0, "angle_from_the_leaving_atom": 92}], "other_changing_bonds": [{"atoms": "N5–H27", "length_ang": 1.28, "bond_order": 0.45}, {"atoms": "N9–H27", "length_ang": 1.343, "bond_order": 0.4}]}, {"point": "intermediate 7", "what": "an adduct", "molecules": "Si₃H₁₅N₄O⁺ + NH₃ + 3 H₂O", "free_energy_at_25_C_kJ_per_mol": {"ωB97M-V": 37.1, "PBE0-D3(BJ)": 32.1, "r²SCAN-D4": 23.6, "LC-ωPBE-D3(BJ)": 35.9, "ωB97M-V in C-PCM": 40.1}, "energy_without_thermal_terms_by_ωB97M-V_kJ_per_mol": -59.1, "centre": "Si2", "centre's_charge": 1.71, "centre's_neighbours": [{"atoms": "Si2–N5", "group": "NH(Si)(Si), which leaves", "length_ang": 2.05, "bond_order": 0.39, "charge": -1.1, "hydrogen_bonds_accepted": 0}, {"atoms": "Si2–N1", "group": "NH₃", "length_ang": 1.963, "bond_order": 0.46, "charge": -0.77, "hydrogen_bonds_accepted": 0, "angle_from_the_leaving_atom": 177}, {"atoms": "Si2–N3", "group": "NH₂", "length_ang": 1.717, "bond_order": 0.82, "charge": -1.03, "hydrogen_bonds_accepted": 0, "angle_from_the_leaving_atom": 91}, {"atoms": "Si2–N4", "group": "NH₂", "length_ang": 1.754, "bond_order": 0.73, "charge": -0.99, "hydrogen_bonds_accepted": 1, "angle_from_the_leaving_atom": 90}, {"atoms": "Si2–O8", "group": "OH", "length_ang": 1.649, "bond_order": 0.74, "charge": -0.93, "hydrogen_bonds_accepted": 0, "angle_from_the_leaving_atom": 85}]}, {"point": "saddle 9", "what": "Between the two ends of its descents, Si2–N5 breaks.", "unstable_mode_per_cm": "164i", "that_mode_mostly_changes": ["Si2–N5"], "free_energy_at_25_C_kJ_per_mol": {"ωB97M-V": 42.5, "PBE0-D3(BJ)": 38.6, "r²SCAN-D4": 29.0, "LC-ωPBE-D3(BJ)": 44.2, "ωB97M-V in C-PCM": 50.9}, "energy_without_thermal_terms_by_ωB97M-V_kJ_per_mol": -50.0, "centre": "Si2", "centre's_charge": 1.76, "centre's_neighbours": [{"atoms": "Si2–N5", "group": "NH(Si)(Si), which leaves", "length_ang": 2.439, "bond_order": 0.21, "charge": -1.15, "hydrogen_bonds_accepted": 0}, {"atoms": "Si2–N1", "group": "NH₃", "length_ang": 1.913, "bond_order": 0.49, "charge": -0.76, "hydrogen_bonds_accepted": 0, "angle_from_the_leaving_atom": 178}, {"atoms": "Si2–N3", "group": "NH₂", "length_ang": 1.696, "bond_order": 0.87, "charge": -1.02, "hydrogen_bonds_accepted": 0, "angle_from_the_leaving_atom": 85}, {"atoms": "Si2–N4", "group": "NH₂", "length_ang": 1.729, "bond_order": 0.78, "charge": -1.0, "hydrogen_bonds_accepted": 1, "angle_from_the_leaving_atom": 86}, {"atoms": "Si2–O8", "group": "OH", "length_ang": 1.635, "bond_order": 0.76, "charge": -0.92, "hydrogen_bonds_accepted": 0, "angle_from_the_leaving_atom": 85}]}, "the products' complex"]}, "net_reaction": {"about": "That bond's reaction with the neutral reagent, between separate molecules in the continuum with no explicit water, each at 1 mol/L but for water, which is pure. Against eight measured equilibria, ωB97M-V's net reactions are 28 kJ/mol (109%) too favourable for the four in which HF replaces a borate's OH, and 6 (47%) off on average for the rest.", "smiles": "N[Si](N)(N)N([SiH3])[SiH3] + O >> N[Si](N)(N)O + [SiH3]N[SiH3]", "free_energy_at_25_C_kJ_per_mol": {"ωB97M-V": -39.8, "PBE0-D3(BJ)": -35.9, "r²SCAN-D4": -43.0, "LC-ωPBE-D3(BJ)": -33.3, "CCSD(T)": -39.8, "ωB97M-V in C-PCM": -43.4}, "energy_without_thermal_terms_by_ωB97M-V_kJ_per_mol": -16.6}, "other_saddles_or_held_points": {"about": "These are the structures' own B3LYP-D4 energies, with no thermal terms, above the reactants' complex. None is on the paths above.", "list": [{"between": ["intermediate 4", "an adduct"], "is_a_saddle": true, "energy_kJ_per_mol": 1.1, "changing_bonds_ang": ["N–H 1.32", "O–H 1.19"]}, {"between": ["intermediate 3", "an adduct"], "is_a_saddle": true, "energy_kJ_per_mol": 13.4, "changing_bonds_ang": ["O–H 1.11", "N–H 1.42"]}, {"between": ["the reactants' complex", "an adduct"], "is_a_saddle": true, "energy_kJ_per_mol": 38.3, "changing_bonds_ang": ["Si–O 2.36"]}, {"between": ["intermediate 6", "an adduct"], "is_a_saddle": true, "energy_kJ_per_mol": 40.1, "changing_bonds_ang": ["N–H 1.30", "N–H 1.32"]}, {"between": ["intermediate 6", "intermediate 4"], "is_a_saddle": true, "energy_kJ_per_mol": 40.7, "changing_bonds_ang": ["N–H 1.23", "O–H 1.29"]}, {"between": ["intermediate 2", "an adduct"], "is_a_saddle": true, "energy_kJ_per_mol": 72.8, "changing_bonds_ang": ["N–H 1.52", "O–H 1.52", "O–H 1.04", "O–H 1.20", "O–H 1.23", "O–H 1.08"]}]}, "starts_in_the_search": 10867, "doubts": ["Some of these results are doubtful; see the notes after them."], "series": ["Si–N(SiH₃)₂, with NH₂ or OH on the centre, in which what changes is the number of OH groups on the centre", "Si–N(SiH₃)₂, with NH₂ or F on the centre, in which what changes is the number of F groups on the centre", "Si(NH₂)₃ bound to N, in which what changes is the group that leaves", "Si(NH₂)₃ bound to SiH₃ through a bridge, in which what changes is the bridge", "Si(NH₂)₃–N(SiH₃)₂ with each etchant"], "structures_ang": {"the separate cluster": ["N 1.807 -1.118 0.863", "Si 0.476 -0.040 0.820", "N 1.180 1.517 1.002", "N -0.638 -0.689 1.956", "N -0.447 0.081 -0.665", "Si -1.771 -1.019 -0.920", "Si 0.114 1.170 -1.901", "H 1.645 -2.122 0.871", "H 2.655 -0.896 0.346", "H 0.599 2.352 0.958", "H 1.931 1.647 1.678", "H -1.552 -0.261 2.090", "H -0.289 -1.055 2.839", "H -2.937 -0.713 -0.053", "H -2.219 -0.906 -2.331", "H -1.373 -2.428 -0.673", "H -0.627 0.890 -3.157", "H -0.118 2.595 -1.552", "H 1.563 0.993 -2.170"], "the reactants' complex": ["N -0.692 -1.057 -0.145", "Si -0.662 0.613 -0.569", "N 0.993 1.052 -0.850", "N -1.172 1.623 0.740", "N -1.692 0.798 -1.958", "Si -1.350 -0.035 -3.451", "Si -3.098 1.827 -1.877", "O 0.379 -2.073 2.778", "N 0.518 0.741 3.000", "O 1.509 -2.490 -1.208", "O 2.671 -2.129 1.305", "O 2.770 0.654 1.268", "H -1.559 -1.554 -0.349", "H -0.381 -1.318 0.793", "H 1.461 0.520 -1.586", "H 1.147 2.044 -1.045", "H -2.112 1.487 1.112", "H -0.981 2.625 0.681", "H -2.344 -1.106 -3.722", "H -0.005 -0.648 -3.351", "H -1.374 0.908 -4.598", "H -3.812 1.693 -3.172", "H -4.014 1.422 -0.782", "H -2.737 3.252 -1.677", "H 1.238 -2.188 2.292", "H 0.418 -2.682 3.531", "H 0.377 -0.291 3.089", "H -0.157 1.120 2.293", "H 1.474 0.894 2.629", "H 0.396 1.205 3.905", "H 1.235 -3.396 -1.416", "H 0.674 -2.021 -0.943", "H 2.823 -1.156 1.293", "H 2.329 -2.329 0.402", "H 3.572 1.170 1.097", "H 2.161 0.824 0.491"], "saddle 1": ["N 1.592 -0.771 1.769", "Si 0.401 -0.486 0.363", "N 0.229 1.214 0.563", "N -0.798 -1.578 0.856", "N 1.241 -1.053 -1.024", "Si 0.931 -2.696 -1.548", "Si 2.350 -0.089 -1.966", "O -1.575 0.065 -1.311", "N -0.712 1.888 -3.123", "O -3.470 0.930 0.560", "O 0.110 -0.210 4.127", "O -1.583 1.463 2.697", "H 1.917 -1.745 1.801", "H 2.438 -0.192 1.707", "H 1.064 1.732 0.841", "H -0.249 1.732 -0.172", "H -1.844 -0.722 -1.806", "H -1.716 -1.587 0.424", "H 1.264 -3.685 -0.495", "H -0.474 -2.889 -1.976", "H 1.816 -2.927 -2.719", "H 3.668 -0.765 -2.060", "H 2.526 1.225 -1.307", "H 1.845 0.118 -3.346", "H 1.147 -0.566 2.697", "H -0.838 -1.896 1.822", "H -1.466 2.444 -3.532", "H -0.210 1.453 -3.901", "H -0.061 2.549 -2.691", "H -1.270 0.731 -2.014", "H -2.822 0.635 -0.120", "H -2.922 1.118 1.347", "H 0.572 0.277 4.825", "H -0.540 0.430 3.750", "H -0.919 1.474 1.954", "H -1.639 2.379 3.008"], "intermediate 1": ["N 2.379 -0.935 1.286", "Si 0.637 -0.660 0.171", "N 0.647 0.962 0.815", "N 0.067 -2.075 0.961", "N 1.593 -0.942 -1.299", "Si 2.314 0.413 -2.092", "Si 1.717 -2.571 -1.867", "O -0.921 -0.345 -0.613", "N -2.881 0.486 1.213", "O -1.587 1.938 -1.919", "O -3.200 3.040 -0.009", "O -0.861 0.924 3.213", "H 3.118 -0.280 1.016", "H 2.238 -0.820 2.295", "H 1.516 1.395 1.120", "H 0.072 1.657 0.342", "H -1.212 -1.054 -1.204", "H -0.884 -2.407 0.836", "H 1.310 1.442 -2.472", "H 3.311 1.091 -1.217", "H 3.008 -0.039 -3.322", "H 2.506 -2.589 -3.124", "H 0.385 -3.169 -2.148", "H 2.398 -3.455 -0.883", "H 2.770 -1.871 1.149", "H 0.604 -2.671 1.581", "H -2.331 0.605 2.089", "H -3.698 -0.107 1.380", "H -3.173 1.421 0.857", "H -1.289 1.101 -1.475", "H -2.247 0.054 0.499", "H -0.768 2.393 -2.168", "H -2.624 2.738 -0.757", "H -4.043 3.283 -0.420", "H -0.622 0.143 3.735", "H -0.248 0.907 2.428"], "saddle 2": ["N 0.488 0.279 1.639", "Si 0.241 -0.724 0.236", "N 2.230 -1.272 0.508", "N -1.459 -0.042 -0.030", "N -0.198 -2.427 0.477", "Si -0.307 -3.447 -0.917", "Si -0.571 -2.951 2.081", "O 0.773 -0.383 -1.303", "N -1.785 2.564 -0.029", "O -0.512 1.302 -3.028", "O 1.937 2.492 0.560", "O 0.574 3.386 -1.614", "H -1.733 2.923 0.928", "H -0.325 0.706 2.081", "H 2.417 -1.725 1.407", "H 2.870 -0.476 0.436", "H -2.096 -0.343 0.713", "H -1.880 -0.391 -0.894", "H -0.823 -4.778 -0.514", "H -1.220 -2.877 -1.942", "H 1.017 -3.638 -1.569", "H -0.992 -4.372 2.058", "H 0.604 -2.823 2.987", "H -1.666 -2.140 2.679", "H 1.405 1.753 0.961", "H -1.614 1.365 -0.044", "H -2.706 2.801 -0.408", "H -0.139 2.109 -2.601", "H 1.176 0.038 2.349", "H -1.063 3.035 -0.595", "H -1.472 1.386 -2.929", "H 0.193 0.151 -1.895", "H 1.143 3.104 -0.851", "H 2.003 3.163 1.256", "H 2.513 -1.937 -0.216", "H 0.977 4.190 -1.975"], "intermediate 2": ["N 0.950 1.511 -1.392", "Si -0.305 0.197 -0.542", "N -1.497 1.441 -0.517", "N -1.556 -0.980 0.415", "N -0.207 -0.876 -1.930", "Si -1.335 -0.646 -3.229", "Si 1.003 -2.123 -1.920", "O 0.808 -0.128 0.629", "N 3.253 0.891 0.834", "O 0.638 -1.214 3.110", "O -1.220 2.527 2.237", "O -1.807 -0.011 3.269", "H 3.703 0.454 1.642", "H 0.569 1.908 -2.256", "H -2.478 1.229 -0.351", "H -1.412 2.286 -1.077", "H -2.427 -1.138 -0.100", "H -1.143 -1.904 0.566", "H -1.208 0.714 -3.817", "H -1.077 -1.651 -4.286", "H -2.738 -0.794 -2.758", "H 2.368 -1.546 -1.800", "H 0.811 -3.056 -0.779", "H 0.919 -2.892 -3.184", "H 1.839 1.074 -1.652", "H -1.816 -0.627 1.349", "H 3.861 0.715 0.030", "H -0.957 -0.506 3.377", "H 1.182 2.305 -0.785", "H 1.743 0.296 0.655", "H 0.608 -2.180 3.043", "H 0.722 -0.891 2.177", "H 3.271 1.900 1.000", "H -1.434 1.695 2.711", "H -1.276 2.262 1.294", "H -2.352 -0.238 4.037"], "saddle 3": ["N -0.089 0.011 1.570", "Si -0.271 0.383 -0.344", "N -0.140 0.523 -2.296", "N 0.891 1.687 -0.189", "N -1.805 1.272 -0.197", "Si -3.308 0.437 -0.401", "Si -1.698 2.972 0.118", "O 1.627 -0.986 -0.617", "N 4.009 0.223 0.027", "O -1.314 -3.170 1.300", "O 1.449 -3.133 1.154", "O -0.970 -1.177 -0.519", "H 1.594 -1.794 -0.054", "H 0.013 0.863 2.128", "H -0.945 0.102 -2.768", "H 0.696 0.055 -2.659", "H 1.497 1.717 0.627", "H 1.441 1.962 -0.999", "H -3.545 -0.605 0.633", "H -3.436 -0.208 -1.734", "H -4.421 1.416 -0.289", "H -1.076 3.758 -0.979", "H -1.006 3.301 1.390", "H -3.090 3.488 0.259", "H 0.720 -0.582 1.779", "H 1.769 -4.000 0.863", "H 4.822 -0.396 -0.020", "H -0.582 -1.748 -1.195", "H -0.911 -0.478 1.936", "H 4.206 1.012 -0.594", "H -1.314 -2.401 0.678", "H -1.673 -2.825 2.132", "H 0.476 -3.243 1.276", "H 2.495 -0.533 -0.381", "H -0.097 1.497 -2.612", "H 3.985 0.601 0.977"], "intermediate 3": ["N -0.256 -0.347 1.587", "Si -0.121 0.369 -0.240", "N 0.152 0.977 -2.094", "N 0.901 1.711 0.352", "N -1.673 1.295 -0.069", "Si -1.544 2.878 0.614", "Si -3.155 0.600 -0.608", "O 1.471 -0.732 -0.497", "N 3.844 0.058 0.351", "O -1.421 -3.366 0.488", "O 1.326 -3.289 0.356", "O -0.976 -1.047 -0.812", "H 1.410 -1.698 -0.258", "H -0.240 0.398 2.289", "H -0.592 0.648 -2.717", "H 1.038 0.657 -2.495", "H 1.440 1.553 1.201", "H 1.525 2.161 -0.316", "H -0.822 3.886 -0.208", "H -1.040 2.932 2.012", "H -2.941 3.412 0.707", "H -3.166 0.252 -2.056", "H -4.251 1.593 -0.427", "H -3.576 -0.609 0.151", "H 0.492 -1.002 1.833", "H 1.637 -3.976 -0.252", "H 4.567 -0.646 0.178", "H -0.617 -1.464 -1.607", "H -1.139 -0.847 1.721", "H 4.150 0.915 -0.115", "H -1.376 -2.472 0.057", "H -1.790 -3.208 1.370", "H 0.355 -3.448 0.456", "H 2.389 -0.393 -0.151", "H 0.146 1.999 -2.160", "H 3.855 0.251 1.356"], "saddle 4": ["N 0.419 1.871 0.004", "Si -0.184 0.038 -0.312", "N -0.657 -1.874 -0.410", "N -0.862 0.061 1.442", "N -1.727 0.560 -1.137", "Si -3.280 0.518 -0.388", "Si -1.576 1.138 -2.767", "O 1.460 -0.503 0.412", "N 2.797 -2.420 -0.665", "O 1.896 2.289 2.578", "O 1.101 -0.232 2.961", "O 0.584 -0.059 -1.857", "H 2.019 -1.304 -0.034", "H 0.992 2.208 -0.773", "H -0.224 -2.448 0.320", "H -0.346 -2.255 -1.307", "H -1.544 -0.672 1.648", "H -1.317 0.941 1.695", "H -4.356 0.688 -1.395", "H -3.468 1.569 0.651", "H -3.509 -0.788 0.292", "H -1.358 0.095 -3.802", "H -0.558 2.207 -2.936", "H -2.877 1.780 -3.123", "H 0.982 2.001 0.864", "H 0.076 -0.103 2.319", "H 2.528 -2.554 -1.643", "H 1.532 0.124 -1.886", "H -0.374 2.515 0.071", "H 3.804 -2.237 -0.655", "H 1.689 1.360 2.863", "H 2.856 2.305 2.449", "H 0.982 -0.898 3.652", "H 1.514 -0.562 1.413", "H -1.666 -2.046 -0.357", "H 2.651 -3.314 -0.189"], "intermediate 4": ["N 0.832 -0.852 -1.902", "Si -0.313 -0.601 -0.309", "N -1.392 0.704 -1.427", "N -1.522 -0.285 1.202", "N 0.682 -1.787 0.641", "Si 0.183 -3.437 0.705", "Si 2.066 -1.184 1.475", "O -1.339 -1.854 -0.933", "N 2.154 2.164 -1.566", "O -2.860 2.355 0.644", "O -0.331 2.893 1.528", "O 0.607 0.759 0.212", "H -3.571 2.615 1.246", "H 1.824 -0.753 -1.670", "H -2.075 1.238 -0.874", "H -1.913 0.248 -2.181", "H -0.969 -0.071 2.036", "H -2.183 0.499 1.091", "H 0.255 -4.156 -0.595", "H -1.183 -3.634 1.262", "H 1.102 -4.171 1.623", "H 2.773 -2.335 2.105", "H 3.068 -0.536 0.585", "H 1.759 -0.243 2.586", "H 0.658 -0.228 -2.695", "H -2.073 -1.118 1.427", "H 0.041 2.076 1.091", "H 1.177 1.243 -0.458", "H 0.709 -1.805 -2.255", "H 2.387 3.074 -1.163", "H -2.020 2.677 1.057", "H 1.693 2.352 -2.459", "H -0.181 2.767 2.476", "H -2.294 -1.733 -0.856", "H -0.792 1.410 -1.864", "H 3.043 1.708 -1.787"], "saddle 5": ["N -0.383 1.690 1.208", "Si -0.848 0.204 0.010", "N -2.015 1.491 -0.959", "N 0.655 0.871 -1.075", "N 0.391 -0.981 0.913", "Si 0.648 -2.471 -0.057", "Si 0.012 -1.335 2.622", "O -2.127 -0.136 1.108", "N -0.894 -0.590 -3.812", "O 2.671 0.156 0.700", "O 2.179 1.720 2.695", "O -1.236 -1.003 -1.116", "H -0.007 -0.943 -4.181", "H 0.515 1.629 1.724", "H -2.294 2.323 -0.430", "H -2.884 0.996 -1.179", "H 0.699 0.410 -1.988", "H 1.569 0.686 -0.600", "H -0.520 -3.370 -0.075", "H 1.721 -3.193 0.688", "H 1.194 -2.156 -1.390", "H -1.059 -2.350 2.714", "H 1.246 -1.900 3.222", "H -0.343 -0.106 3.352", "H -1.111 1.787 1.923", "H 0.629 1.877 -1.269", "H 2.514 1.124 1.947", "H -1.103 -0.840 -2.095", "H -0.341 2.596 0.730", "H 1.456 -0.508 0.892", "H 3.397 -0.485 0.678", "H -0.971 0.383 -4.118", "H 2.590 2.583 2.543", "H -2.668 -0.885 0.826", "H -1.648 1.828 -1.855", "H -1.633 -1.104 -4.298"], "intermediate 5": ["N -0.387 1.698 1.221", "Si -0.861 0.228 0.010", "N -2.028 1.508 -0.948", "N 0.640 0.886 -1.066", "N 0.391 -0.970 0.920", "Si 0.648 -2.464 -0.060", "Si -0.004 -1.334 2.633", "O -2.123 -0.132 1.119", "N -0.842 -0.632 -3.803", "O 2.718 0.240 0.597", "O 2.153 1.607 2.691", "O -1.250 -0.985 -1.106", "H 0.056 -0.985 -4.141", "H 0.508 1.614 1.744", "H -2.243 2.382 -0.455", "H -2.929 1.042 -1.095", "H 0.678 0.431 -1.982", "H 1.562 0.694 -0.592", "H -0.528 -3.351 -0.060", "H 1.727 -3.180 0.677", "H 1.176 -2.135 -1.396", "H -1.064 -2.362 2.686", "H 1.231 -1.892 3.235", "H -0.381 -0.113 3.364", "H -1.119 1.803 1.929", "H 0.615 1.893 -1.255", "H 2.516 1.082 1.895", "H -1.093 -0.841 -2.085", "H -0.323 2.605 0.748", "H 1.392 -0.515 0.897", "H 3.462 -0.374 0.524", "H -0.923 0.331 -4.140", "H 2.558 2.484 2.631", "H -2.673 -0.872 0.828", "H -1.695 1.778 -1.879", "H -1.565 -1.170 -4.288"], "saddle 6": ["N -0.006 1.469 0.297", "Si -0.437 -0.075 -0.888", "N -1.470 1.227 -1.969", "N 1.141 0.366 -1.788", "N 0.649 -1.290 0.300", "Si 1.023 -2.856 -0.520", "Si -0.069 -1.504 1.939", "O -1.808 -0.453 0.052", "N -3.178 1.538 1.440", "O 3.092 0.127 -0.233", "O 2.343 1.128 2.083", "O -0.712 -1.350 -2.016", "H -4.121 1.151 1.531", "H 0.775 1.328 0.964", "H -2.300 1.572 -1.477", "H -1.811 0.756 -2.812", "H 1.263 -0.223 -2.615", "H 2.183 0.239 -1.069", "H -0.196 -3.667 -0.671", "H 1.933 -3.566 0.417", "H 1.751 -2.612 -1.777", "H -1.124 -2.532 1.875", "H 1.033 -2.016 2.791", "H -0.537 -0.227 2.500", "H -0.816 1.738 0.864", "H 1.174 1.328 -2.132", "H 2.792 0.769 1.265", "H -1.544 -1.814 -1.855", "H 0.254 2.306 -0.234", "H 1.590 -0.848 0.402", "H 3.764 -0.501 -0.532", "H -3.285 2.452 0.993", "H 2.743 1.996 2.238", "H -2.286 0.273 0.536", "H -0.957 2.055 -2.291", "H -2.847 1.715 2.392"], "intermediate 6": ["N -0.004 1.476 0.395", "Si -0.437 -0.049 -0.835", "N -1.583 1.193 -1.886", "N 1.069 0.428 -1.723", "N 0.630 -1.290 0.381", "Si 1.161 -2.775 -0.491", "Si -0.259 -1.601 1.923", "O -1.782 -0.448 0.158", "N -3.322 1.597 1.242", "O 3.543 0.407 -0.579", "O 2.480 0.812 1.884", "O -0.732 -1.347 -1.939", "H -4.285 1.254 1.262", "H 0.841 1.310 0.969", "H -1.676 2.146 -1.520", "H -2.534 0.817 -1.946", "H 1.161 -0.075 -2.606", "H 2.630 0.352 -1.021", "H 0.017 -3.692 -0.645", "H 2.155 -3.423 0.405", "H 1.832 -2.436 -1.756", "H -1.337 -2.586 1.729", "H 0.761 -2.247 2.796", "H -0.661 -0.352 2.590", "H -0.762 1.690 1.048", "H 1.113 1.420 -1.964", "H 3.019 0.723 1.057", "H -1.541 -1.832 -1.729", "H 0.186 2.344 -0.115", "H 1.499 -0.810 0.649", "H 3.946 -0.465 -0.701", "H -3.335 2.460 0.693", "H 2.864 1.556 2.369", "H -2.322 0.290 0.553", "H -1.243 1.285 -2.848", "H -3.092 1.865 2.202"], "saddle 7": ["N -0.101 1.546 0.171", "Si -0.542 0.068 -1.087", "N -1.550 1.324 -2.155", "N 1.068 0.372 -1.796", "N 0.709 -1.465 0.493", "Si 1.094 -2.929 -0.406", "Si -0.168 -1.589 2.015", "O -1.833 -0.366 -0.091", "N -3.054 1.475 1.614", "O 3.452 0.327 -0.410", "O 2.251 1.081 1.925", "O -0.757 -1.298 -2.088", "H -3.895 0.952 1.874", "H 0.675 1.326 0.821", "H -2.366 1.705 -1.664", "H -1.911 0.852 -2.990", "H 1.230 -0.173 -2.642", "H 2.592 0.256 -0.930", "H -0.149 -3.690 -0.651", "H 1.993 -3.796 0.408", "H 1.808 -2.599 -1.655", "H -1.301 -2.521 1.838", "H 0.727 -2.155 3.062", "H -0.617 -0.265 2.485", "H -0.900 1.817 0.754", "H 1.253 1.349 -2.029", "H 2.826 0.858 1.151", "H -1.542 -1.812 -1.858", "H 0.199 2.396 -0.318", "H 1.568 -0.924 0.627", "H 3.854 -0.553 -0.447", "H -3.379 2.353 1.201", "H 2.587 1.925 2.259", "H -2.229 0.311 0.521", "H -1.005 2.126 -2.492", "H -2.588 1.719 2.491"], "the products' complex": ["N -1.815 0.226 -1.733", "Si -0.202 -0.893 -1.660", "N -0.258 -1.108 -3.354", "N 1.370 -2.056 -1.546", "N 0.148 0.011 2.023", "Si -0.160 -1.596 2.616", "Si 0.842 1.307 2.951", "O 0.681 0.308 -0.931", "N -0.095 2.845 -0.720", "O -2.410 1.020 1.020", "O 3.222 0.362 0.098", "O -0.931 -1.961 -0.596", "H 0.347 1.277 -0.881", "H -1.690 1.062 -2.313", "H 0.395 0.053 1.023", "H -0.941 -0.665 -3.961", "H 1.678 -2.166 -0.575", "H 1.190 -3.000 -1.902", "H 0.015 -1.550 4.090", "H 0.787 -2.586 2.048", "H -1.545 -2.039 2.325", "H 2.260 1.069 3.336", "H 0.780 2.551 2.149", "H 0.056 1.470 4.199", "H -2.618 -0.274 -2.127", "H 2.173 -1.688 -2.067", "H 0.646 3.373 -0.254", "H -1.822 -1.767 -0.276", "H -2.098 0.553 -0.790", "H -0.293 3.328 -1.600", "H -3.134 0.517 1.421", "H -1.594 0.675 1.452", "H 2.312 0.318 -0.279", "H 3.209 -0.266 0.835", "H 0.424 -1.642 -3.884", "H -0.930 2.934 -0.137"], "saddle 8": ["N 1.531 -0.160 -0.244", "Si 0.019 -0.881 -0.771", "N -0.272 -1.536 -2.332", "N 0.782 -2.659 -0.230", "N -0.714 0.872 -1.277", "Si -0.100 1.613 -2.763", "Si -2.484 0.908 -1.122", "O -1.174 -1.097 0.376", "N -0.005 2.555 0.606", "O -1.155 0.096 2.831", "O 1.540 0.143 2.511", "O 1.564 -2.618 2.663", "H 1.792 0.746 -0.627", "H 1.575 0.115 1.508", "H -0.084 -2.506 -2.569", "H -0.875 -1.107 -3.027", "H 0.077 -3.394 -0.335", "H 1.598 -2.959 -0.774", "H -0.826 1.095 -3.947", "H 1.347 1.331 -2.895", "H -0.303 3.081 -2.681", "H -2.963 2.035 -1.971", "H -2.870 1.199 0.274", "H -3.124 -0.327 -1.618", "H 2.359 -0.754 -0.292", "H 1.060 -2.669 0.766", "H -0.356 1.678 -0.349", "H 0.196 2.074 1.486", "H -0.746 3.238 0.782", "H 0.836 3.075 0.340", "H -1.159 -0.612 1.237", "H -1.542 0.984 2.817", "H 2.253 0.731 2.801", "H -0.179 0.238 2.871", "H 1.589 -1.637 2.742", "H 0.813 -2.892 3.211"], "intermediate 7": ["N -2.135 0.984 -0.098", "Si -0.586 0.058 0.676", "N -1.188 0.299 2.266", "N -0.992 -1.368 -0.262", "N 1.081 -0.881 1.409", "Si 2.322 0.350 1.867", "Si 0.852 -2.196 2.607", "O 0.489 1.094 -0.023", "N -0.140 3.293 -1.431", "O 2.369 -1.824 -1.008", "O 0.240 -1.008 -2.693", "O -1.685 1.025 -3.029", "H -3.031 0.548 0.145", "H -2.082 1.010 -1.133", "H -0.631 0.231 3.111", "H -2.033 0.836 2.443", "H -1.980 -1.498 -0.478", "H -0.630 -2.270 0.041", "H 1.684 1.506 2.519", "H 3.155 0.705 0.707", "H 3.184 -0.322 2.877", "H 2.068 -3.040 2.619", "H 0.653 -1.564 3.928", "H -0.324 -2.999 2.215", "H -2.197 1.958 0.216", "H 0.218 1.935 -0.523", "H -0.694 4.014 -0.963", "H -0.684 2.969 -2.235", "H 0.695 3.754 -1.797", "H -2.395 0.668 -3.584", "H 1.730 -1.562 -1.709", "H 2.418 -2.790 -1.067", "H -0.255 -1.191 -1.836", "H 0.014 -1.743 -3.284", "H 1.481 -1.312 0.542", "H -0.988 0.330 -3.035"], "saddle 9": ["N -2.485 1.814 -0.859", "Si -1.083 1.111 0.236", "N -1.814 1.596 1.687", "N -1.195 -0.462 -0.475", "N 0.652 0.172 1.669", "Si 1.752 1.474 2.148", "Si 0.026 -0.915 2.908", "O 0.124 2.040 -0.360", "N 0.632 -3.362 -1.214", "O 1.734 0.848 -2.168", "O -0.460 -0.343 -3.207", "O 2.194 -1.248 -0.315", "H -2.282 1.670 -1.855", "H -2.602 2.826 -0.733", "H -2.675 2.137 1.690", "H -1.365 1.618 2.595", "H -2.137 -0.854 -0.522", "H -0.563 -1.195 -0.165", "H 0.982 2.683 2.511", "H 2.694 1.745 1.045", "H 2.526 1.052 3.347", "H 1.093 -1.813 3.415", "H -0.476 -0.080 4.024", "H -1.069 -1.734 2.344", "H -3.406 1.391 -0.687", "H 0.162 -3.140 -2.095", "H 0.757 1.654 -1.021", "H 1.198 -4.196 -1.389", "H -0.100 -3.642 -0.556", "H 1.632 -2.003 -0.656", "H 1.035 0.428 -2.731", "H 2.307 1.354 -2.764", "H -0.771 -0.433 -2.266", "H -0.330 -1.251 -3.518", "H 1.161 -0.386 0.947", "H 2.150 -0.559 -1.009"]}, "notes_on_the_results": {"doubts": ["Another path's highest level is nearly as low, and its barrier differs by over 10 kJ/mol. Which of the two is taken is uncertain."]}, "run_times": ["search by a learned potential (OrbMol-v2) plus a model of solvation (36 atoms): 977 s on 32 vCPUs (AMD EPYC).", "convergence of saddles, with the descents to their ends, by B3LYP-D4 in C-PCM water, in PySCF, 16 runs (36 atoms): 69 to 3,671 s each on 16 vCPUs (AMD EPYC, Intel Xeon).", "relaxation of the lowest candidates by B3LYP-D4 in C-PCM water, in PySCF, 11 runs (36 atoms): 64 to 1,313 s each on 16 vCPUs (AMD EPYC, Intel Xeon).", "vibrations by B3LYP-D4 in C-PCM water, in PySCF, 18 runs (36 atoms): 895 to 1,585 s each on 32 vCPUs (AMD EPYC, Intel Xeon).", "def2-TZVPD single points in PySCF, in four functionals in SMD water, and in ωB97M-V also in C-PCM and a vacuum, 22 runs (36 atoms): 704 to 1,139 s each on 8 vCPUs (AMD EPYC, Intel Xeon).", "search by a learned potential (OrbMol-v2) plus a model of solvation, 3 runs (12 to 19 atoms): 99 to 461 s each on 16 vCPUs (AMD EPYC, Intel Xeon).", "relaxation of the lowest candidates by B3LYP-D4 in C-PCM water, in PySCF (19 atoms): 196 s on 8 vCPUs (AMD EPYC).", "vibrations by B3LYP-D4 in C-PCM water, in PySCF (19 atoms): 234 s on 16 vCPUs (AMD EPYC).", "relaxation of the lowest candidates by B3LYP-D4 in C-PCM water, in PySCF, 4 runs (3 to 17 atoms): 17 to 159 s each on 4 vCPUs (AMD EPYC).", "vibrations by B3LYP-D4 in C-PCM water, in PySCF, 4 runs (3 to 17 atoms): 7 to 412 s each on 4 vCPUs (AMD EPYC).", "search by a learned potential (OrbMol-v2) plus a model of solvation, 2 runs (3 to 10 atoms): 10 to 133 s each on 4 vCPUs (AMD EPYC).", "def2-TZVPD single points in PySCF, in four functionals in SMD water, and in ωB97M-V also in C-PCM and a vacuum, 5 runs (3 to 19 atoms): 18 to 279 s each on 4 vCPUs (AMD EPYC)."]}